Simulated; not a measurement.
{"formula": "BaInVF6", "space_group": "P3m1", "property": "band gap and magnetic moments under pressure", "method": {"name": "r²SCAN+U (U = 1 eV on V), from cells of slightly less and more volume with the shape and atoms relaxed, at 0 K", "program": "dft", "known_error": "In our tests of r²SCAN on nine mostly stiff crystals without moments, the gap's dE/d ln V was on average 1.0 eV from the measured one and its dE/dP 7 meV per GPa, though a soft crystal's error per GPa can be many times that, and those tests say nothing of a magnet's slopes."}, "notes": ["The remaining notes are on the crystal's structure and ground state.", "In our tests on five chlorides and bromides, the gap in r²SCAN with a U was up to 1.5 eV too narrow. We have tested no fluoride, whose gap may be several eV too narrow.", "r²SCAN+U can choose the wrong magnetic order, or give one to a crystal that really has none."], "caution": "Some of these results are doubtful; see the notes after them.", "values": {"gap_slope_with_pressure_meV_per_GPa": -5.3, "gap_slope_with_log_volume_eV": 0.24, "least_direct_gap_slope_with_log_volume_eV": 0.41, "log_moment_slope_with_log_volume": 0.01, "hydrostatic_bulk_modulus_GPa": 44.8}, "structure": {"cell": {"a": 5.814, "c": 4.627}, "sites": [["Ba", "1a", 0, 0, 0], ["In", "1b", "1/3", "2/3", 0.4671], ["V", "1c", "2/3", "1/3", 0.685], ["F", "3d", 0.5075, 0.4925, 0.9221], ["F", "3d", 0.8346, 0.1654, 0.4743]], "relaxed_in": "r²SCAN+U (U = 1 eV on V)", "starting_structure": "a calculated one from the Alexandria database"}, "ground_state": {"method": "r²SCAN+U", "program": "dft", "energy_above_hull_meV_per_atom": 49, "band_gap_eV": 1.75, "magnetic_order": "ferromagnetic", "kind_of_order_is_decided_in_this_method": false}, "notes_on_the_results": {"notes": ["With 2% less and more volume (steps of 0.02 in ln V), and the shape and atoms relaxed, in the same magnetic order, the pressure changes by +0.97 and −0.82 GPa, which is a bulk modulus of 44.8 GPa. Each 1% of volume changes a by 0.23% and c by 0.53%.", "The r²SCAN+U gap changes by −8 meV when squeezed and by +2 meV when stretched, so dE/d ln V is 0.24 eV and dE/dP is −5.3 meV per GPa. The two sides differ, so that slope is rough.", "The least direct gap changes by −12 meV when squeezed and by +5 meV when stretched, so its dE/d ln V is 0.41 eV and its dE/dP is −9.3 meV per GPa. The two sides differ, so that slope is rough.", "The integral of the spin density's size, which is 0.23 μB per atom, changes by −0.01% when squeezed and by +0.02% when stretched, so d ln m/d ln V is 0.01. The net moment doesn't change.", "A slope of under 1 eV in the volume is within the method's error, so even its sign is unsure.", "The remaining notes are on the crystal's structure and ground state.", "The magnetic order is undecided, since the lowest states are too close to rank with confidence.", "The gap depends on the order: in r²SCAN+U and on the same k-points, another state, with opposed spins and no net moment, has a gap that is 0.10 eV wider."]}, "run_times": {"this_property": ["r²SCAN+U relaxation in a fixed cell, 7 runs (9 atoms, 384 k-points, spin-polarised): from 15 s (3 steps) to 27 s (5 steps) on 16 vCPUs (AMD EPYC), summing to 2.3 min.", "r²SCAN+U single point with band energies, 3 runs (9 atoms, 384 k-points, spin-polarised): from 14 s (bands at 60 k-points) to 16 s (bands at 53 k-points) on 16 vCPUs (AMD EPYC), summing to 46 s.", "Together these used 49 vCPU-minutes."]}}